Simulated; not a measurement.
{"formula": "Ag2GeSbS4", "space_group": "Pmn2_1", "property": "relaxed structure and formation energy", "method": {"name": "r²SCAN", "program": "dft", "known_error": "On compounds other than oxides and halides in our tests, it missed measured formation enthalpies by 0.06 eV per atom and volumes by 1.6% on average. Its competing phases and elements may have used any of our builds. Put on one zero, their energies agreed within 0.13 meV per atom in nine of ten, but about one magnetic run in fifty ended in another state."}, "notes": ["DFT took every step of the relaxation. No distortion of lower symmetry was looked for, except any that an order of spins or orbitals brings, so the crystal may be unstable against one.", "The values with spin–orbit coupling rest on a further run, with no atom moved. All the others leave it out.", "The hull is built from a list of measured and predicted phases of these elements, in the same method. Most of those were relaxed by a learned potential and then loosely by DFT, which in a few left the potential's cell as it was.", "In our tests the cohesive energies of 22 transition metals missed by 0.4 eV per atom on average, and a compound carries its elements' errors in proportion.", "The states at the Fermi level are averaged over about 0.1 eV.", "A label such as S1 counts that element's sites, in the structure's order.", "Our list of phases has no other structure of this formula, so none was compared."], "caution": "Some of these results are doubtful; see the notes after them.", "structure": {"cell": {"a": 8.938, "b": 6.484, "c": 6.566}, "sites": [["Ag", "4b", 0.2372, 0.1519, 0], ["Ge", "2a", 0, 0.3597, 0.5165], ["Sb", "2a", 0, 0.6922, 0.9718], ["S", "2a", 0, 0.3211, 0.8649], ["S", "2a", 0, 0.6953, 0.4637], ["S", "4b", 0.209, 0.2172, 0.391]], "relaxed_in": "r²SCAN", "before_relaxation": {"source": "a calculated one from the Alexandria database", "space_group": "Pmn2_1", "cell": {"a": 8.917, "b": 6.555, "c": 6.752}, "sites": [["Ag", "4b", 0.248, 0.193, 0], ["Ge", "2a", 0, 0.3359, 0.4926], ["Sb", "2a", 0, 0.7145, 0.9619], ["S", "2a", 0, 0.3472, 0.8546], ["S", "2a", 0, 0.6615, 0.3755], ["S", "4b", 0.2176, 0.1839, 0.376]]}}, "values": {"formation_energy_eV_per_atom": -0.171, "energy_above_hull_meV_per_atom": 118, "cohesive_energy_eV_per_atom": 3.17, "band_gap_eV": 0.0, "states_at_fermi_level_per_eV_per_atom": 0.15, "unenhanced_sommerfeld_coefficient_mJ_per_K2_per_mol_of_atoms": 0.36, "density_g_per_cm3": 4.7, "volume_Å3_per_atom": 23.78, "magnetic_order": "none", "formation_energy_with_spin_orbit_eV_per_atom": -0.169, "band_gap_with_spin_orbit_eV": 0.0, "states_at_fermi_level_with_spin_orbit_per_eV_per_atom": 0.16, "dimensions_of_bonding": 3, "is_polar": true, "nearest_neighbours_Å": {"Ge–S": 2.2, "Sb–S": 2.51, "Ag–S": 2.54}, "neighbours": {"Ag": "4 S at 2.54 to 2.61 Å [AgS₄, with angles of 97 to 124°]", "Ge": "4 S (1 at 2.20, 2 at 2.24 and 1 at 2.30 Å) [GeS₄ tetrahedron, angles 105 to 113°]", "Sb": "5 S (3 at 2.51 to 2.72 and 2 at 3.23 to 3.34 Å)", "S1": "1 Ge at 2.30 Å, 1 Sb at 2.51 Å and 2 Ag at 2.55 Å", "S2": "1 Ge at 2.20 Å, 2 Ag at 2.56 Å and 2 Sb at 3.23 and 3.34 Å", "S3": "1 Ge at 2.24 Å, 2 Ag at 2.54 and 2.61 Å and 1 Sb at 2.72 Å"}, "shortest_distances_of_other_pairs_Å": {"Ag–Sb": 3.66, "Ge–Sb": 3.69, "Ag–Ag": 3.84, "Ag–Ge": 3.94}, "lowest_mixture_of_other_formulas": [{"formula": "Ag2GeS3", "space_group": "Cc", "share_of_atoms": 0.75, "formation_energy_eV_per_atom": -0.301, "structure_is_from": "our own calculations"}, {"formula": "Sb2S3", "space_group": "Pnma", "share_of_atoms": 0.208, "formation_energy_eV_per_atom": -0.304, "structure_is_from": "the Materials Project"}, {"formula": "Sb", "share_of_atoms": 0.042}], "energy_above_that_mixture_meV_per_atom": 118, "lower_form_from_a_second_start": {"space_group": "Pmn2_1", "cell": {"a": 9.693, "b": 6.23, "c": 6.007}, "sites": [["Ag", "4b", 0.2457, 0.1883, 0], ["Ge", "2a", 0, 0.3206, 0.485], ["Sb", "2a", 0, 0.7211, 0.9759], ["S", "2a", 0, 0.3325, 0.8808], ["S", "2a", 0, 0.6878, 0.3922], ["S", "4b", 0.2325, 0.2232, 0.4259]]}}, "notes_on_the_results": {"notes": ["The crystal's relaxation moved far from the starting structure.", "Through its 4 S, Ag shares an edge with 1 Sb, and corners with 4 Ag (Ag–S–Ag 96 to 133°), 4 Ge and 3 Sb. Through its 4 S, Ge shares an edge with 1 Sb, and corners with 8 Ag and 3 Sb. Through its 5 S, Sb shares edges with 2 Ag and 1 Ge, and corners with 6 Ag, 3 Ge and 2 Sb (Sb–S–Sb 179°).", "Started from a learned potential's guess instead, DFT relaxes the crystal into another form, with space group Pmn2_1 and 22.67 Å³ per atom, which is 26 meV per atom lower, and which the energy above the hull doesn't count.", "Neighbours in that form: Ag has 4 S at 2.57 to 2.66 Å [AgS₄, with angles of 100 to 132°]. Ge has 4 S (1 at 2.35, 2 at 2.36 and 1 at 2.38 Å) [GeS₄, with angles of 99, 102 and 145°]. Sb has 4 S (1 at 2.49, 1 at 2.51 and 2 at 2.63 Å) [SbS₄, with angles of 96, 97, 99 and 160°]. S1 has 1 Ge at 2.38 Å, 1 Sb at 2.49 Å and 2 Ag at 2.64 Å. S2 has 1 Ge at 2.35 Å, 1 Sb at 2.51 Å and 2 Ag at 2.66 Å. S3 has 1 Ge at 2.36 Å, 2 Ag at 2.57 and 2.61 Å and 1 Sb at 2.63 Å. The shortest Ag–Sb distance is 3.76 Å, Ag–Ag 3.81 Å, Ag–Ge 3.85 Å and Ge–Sb 3.86 Å.", "The other values and the later notes are of the crystal, and not of that form.", "The formation energy is relative to fcc Ag, diamond Ge, rhombohedral Sb and orthorhombic S₈.", "No lower state came from starting with parallel or opposed spins.", "Its electrons could fill whole bands, but these overlap the next by at least 1.30 eV."]}, "run_times": {"relaxation_and_ground_state": ["The learned potential PET-MAD, first guess at the structure, which DFT may not use (16 atoms): 11 s on 4 vCPUs (Intel Xeon).", "r²SCAN single point, 4 runs (16 atoms): from 21 s (90 k-points, light settings) to 42 s (24 k-points, spin-polarised) on 4 vCPUs (AMD EPYC), summing to 1.9 min.", "r²SCAN single point, 12 runs: from 8 s (16 atoms, 96 k-points, spin-polarised, light settings) to 57 s (32 atoms, 48 k-points, spin-polarised, light settings) on 16 vCPUs (AMD EPYC), summing to 4.6 min.", "r²SCAN relaxation, 5 runs (16 atoms): from 11 s (36 k-points, 8 steps) to 53 s (96 k-points, 13 steps) on 16 vCPUs (AMD EPYC), summing to 3.2 min.", "r²SCAN single point with band energies (16 atoms, 120 k-points, bands at 128 k-points): 28 s on 16 vCPUs (AMD EPYC).", "r²SCAN single point with density of states (16 atoms, 64 k-points, 512-point k-mesh for the density of states): 22 s on 16 vCPUs (AMD EPYC).", "r²SCAN+SOC single point with density of states (16 atoms, 64 k-points, 512-point k-mesh for the density of states): 1.8 min on 16 vCPUs (AMD EPYC).", "Together these used 2.9 vCPU-hours."]}}